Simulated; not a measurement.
{"formula": "Y2FeNi9", "space_group": "Cmmm", "property": "relaxed structure and formation energy", "method": {"name": "r²SCAN", "program": "dft", "known_error": "On magnetic metals in our tests, it missed measured formation enthalpies by 0.08 eV per atom and volumes by 2% on average. Its competing phases and elements may have used any of our builds. Put on one zero, their energies agreed within 0.13 meV per atom in nine of ten, but about one magnetic run in fifty ended in another state."}, "notes": ["A learned potential took the relaxation's first steps, and DFT finished it. No distortion of lower symmetry was looked for, except any that an order of spins or orbitals brings, so the crystal may be unstable against one.", "The hull is built from a list of measured and predicted phases of these elements, in the same method. Most of those were relaxed by a learned potential and then loosely by DFT, which in a few left the potential's cell as it was.", "In our tests the cohesive energies of 22 transition metals missed by 0.4 eV per atom on average, and a compound carries its elements' errors in proportion.", "The states at the Fermi level are averaged over about 0.1 eV.", "A label such as Ni1 counts that element's sites, in the structure's order.", "Our list of phases has no other structure of this formula, so none was compared.", "r²SCAN puts the magnetic metals Cr, Fe and Co too low in energy beside many of their compounds, so one that has been made can seem unstable, most of all where that element is among its competing phases. In our tests, the formation energies of CoSb, Co₂P, Zr₂Co, HfCo₂, FeGe, FeSi and Cr₃Si lay about 0.1 to 0.2 eV per atom above measured ones, but those of Pt's alloys with Cr or Fe (CrPt₃, FePt, FePt₃ and Fe₃Pt) lay about as far below.", "r²SCAN can give a metal moments that are too large, or that the real one lacks, and can choose the wrong order."], "values": {"formation_energy_eV_per_atom": -0.284, "energy_above_hull_meV_per_atom": 4, "cohesive_energy_eV_per_atom": 4.85, "band_gap_eV": 0.0, "states_at_fermi_level_per_eV_per_atom": 0.68, "unenhanced_sommerfeld_coefficient_mJ_per_K2_per_mol_of_atoms": 1.61, "density_g_per_cm3": 7.85, "volume_Å3_per_atom": 13.43, "magnetic_order": "ferromagnetic", "kind_of_order_is_decided_in_this_method": true, "net_moment_μB_per_formula_unit": 6.14, "dimensions_of_bonding": 3, "is_polar": false, "nearest_neighbours_Å": {"Fe–Ni": 2.4, "Ni–Ni": 2.4, "Y–Ni": 2.79}, "neighbours": {"Y": "16 Ni at 2.79 to 3.15 Å and 2 Fe at 3.18 Å", "Fe": "8 Ni (4 at 2.40 and 4 at 2.42 Å) and 4 Y at 3.18 Å [icosahedron]", "Ni1": "8 Ni (4 at 2.40 and 4 at 2.42 Å) and 4 Y at 3.12 Å [icosahedron]", "Ni2": "2 Fe at 2.42 Å, 6 Ni (4 at 2.43 and 2 at 2.46 Å) and 4 Y at 3.15 Å [icosahedron]", "Ni3": "8 Ni (2 at 2.42, 4 at 2.43 and 2 at 2.46 Å) and 4 Y at 3.09 Å [icosahedron]", "Ni4": "8 Ni (5 at 2.40 to 2.43 and 3 at 2.75 to 2.84 Å), 1 Fe at 2.40 Å and 3 Y (1 at 2.79 and 2 at 2.82 Å)"}, "shortest_distances_of_other_pairs_Å": {"Y–Y": 3.84}, "lowest_mixture_of_other_formulas": [{"formula": "YNi5", "space_group": "P6/mmm", "share_of_atoms": 0.5, "formation_energy_eV_per_atom": -0.292, "structure_is_from": "the Materials Project"}, {"formula": "YFeNi4", "space_group": "Cmmm", "share_of_atoms": 0.5, "formation_energy_eV_per_atom": -0.283, "structure_is_by_analogy": true}], "energy_above_that_mixture_meV_per_atom": 4}, "structure": {"cell": {"a": 4.914, "b": 8.332, "c": 7.872}, "sites": [["Y", "4k", 0, 0, 0.2563], ["Fe", "2b", 0.5, 0, 0], ["Ni", "2c", 0.5, 0, 0.5], ["Ni", "4e", 0.25, 0.25, 0], ["Ni", "4f", 0.25, 0.25, 0.5], ["Ni", "8n", 0, 0.3351, 0.2501]], "relaxed_in": "r²SCAN", "before_relaxation": {"source": "a guess, made by putting other elements into another crystal's structure, and relaxing or resizing it with learned potentials", "space_group": "Cmmm", "cell": {"a": 4.905, "b": 8.34, "c": 7.867}, "sites": [["Y", "4k", 0, 0, 0.2577], ["Fe", "2b", 0.5, 0, 0], ["Ni", "2c", 0.5, 0, 0.5], ["Ni", "4e", 0.25, 0.25, 0], ["Ni", "4f", 0.25, 0.25, 0.5], ["Ni", "8n", 0, 0.3357, 0.2496]]}}, "notes_on_the_results": {"notes": ["The formation energy is relative to hcp Y (ferromagnetic in r²SCAN, unlike the real metal; the moments lower that metal by about 40 meV per Y atom), ferromagnetic bcc Fe and ferromagnetic fcc Ni.", "The relaxed crystal is itself among the listed phases, one built by analogy with a form of La₂Ni₉Al."]}, "run_times": {"relaxation_and_ground_state": ["The learned potential PET-OMat, first guess at the structure, which DFT may not use (12 atoms): 11 s on 4 vCPUs (AMD EPYC).", "r²SCAN single point, 2 runs (12 atoms): 16 s (288 k-points, light settings) and 19 s (75 k-points, spin-polarised) on 4 vCPUs (AMD EPYC).", "r²SCAN single point, 12 runs (spin-polarised): from 11 s (12 atoms, 288 k-points, light settings) to 73 s (24 atoms, 192 k-points, light settings) on 16 vCPUs (AMD EPYC), summing to 6.9 min.", "r²SCAN relaxation, 2 runs (spin-polarised, 5 steps): 21 s (12 atoms, 256 k-points) and 72 s (24 atoms, 128 k-points) on 16 vCPUs (AMD EPYC).", "r²SCAN single point with band energies (12 atoms, 600 k-points, bands at 244 k-points, spin-polarised): 43 s on 16 vCPUs (AMD EPYC).", "Together these used 2.5 vCPU-hours."]}}